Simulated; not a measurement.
{"formula": "La2Ag3Au2", "space_group": "C2/m", "property": "optical response and colour of a metal", "method": {"name": "r²SCAN", "program": "dft", "known_error": "In our tests on 21 metals, its reflectance near 633 nm missed the measured one by 4 percentage points in the median, but by 19 to 28 in copper, TiN and AuAl₂, and in an earlier test by 38 in VN."}, "notes": ["The spectrum is that of independent particles, without local fields or spin–orbit coupling. The free electrons' damping isn't calculated, but taken as 0.1 eV. The transitions between bands are smeared by 0.1 eV, and their lifetimes, which would smooth peaks and dips, are left out.", "A reflectance is a flat surface's at normal incidence, and the colour is that of its mirror reflection in daylight. They and ε are means over polarisations. The film is free-standing and has that mean ε, and the sunlight is AM1.5G. The sphere is far smaller than the wavelength, and a value for a range is a mean over photon energy.", "r²SCAN puts the filled d bands of Ag and Au too high, so any transitions from them begin too low, in a true metal by some tenths of an eV. r²SCAN misplaces the f levels of La, so the transitions from or to them are unreliable.", "The lowest plasmon is taken as the first energy at which ε₁ rises through zero with an ε₂ under 2, or under 5 if that zero is sharp. The strongest peak of energy loss can lie far higher. Over 8 eV ε₁ often grazes zero, so the plasmon can be many eV wide, and another zero could have counted. Its energy hasn't been tested against measurement."], "structure": {"cell": {"a": 10.293, "b": 4.554, "c": 7.282, "beta": 107.07}, "sites": [["La", "4i", 0.368, 0, 0.2296], ["Ag", "2a", 0, 0, 0], ["Ag", "4i", 0.1149, 0, 0.4266], ["Au", "4i", 0.3333, 0, 0.787]], "relaxed_in": "r²SCAN", "starting_structure": "a calculated one from the Alexandria database"}, "values": {"unscreened_plasma_energy_of_free_electrons_eV": 3.53, "least_unscreened_plasma_energy_over_polarisations_eV": 2.71, "polarisation_of_plasmon_and_onset": "in the direction in which the crystal conducts best", "lowest_plasmon_eV": 9.79, "interband_onset_eV": null, "reflectance_percent": {"450 nm": 48, "550 nm": 50, "633 nm": 55, "650 nm": 56}, "permittivity_at_633_nm": {"ε1": -4.5, "ε2": 14}, "interband_ε2": {"0.5 eV": 68, "0.75 eV": 41, "1 eV": 30, "1.25 eV": 21, "1.5 eV": 20, "2 eV": 13, "3 eV": 8.1, "5 eV": 6.8}, "plasmonic_quality_−ε1/ε2_at_633_nm": 0.32, "colour_CIELAB": {"L*": 77, "a*": 1, "b*": 3, "C*": 3}, "sunlight_absorbed_by_an_opaque_piece_percent": 42, "daylight_through_a_10_nm_film_percent": 33, "width_of_hyperbolic_range_eV": 0.0, "absorption_of_a_small_sphere_in_water_um2_per_um3": {"400 to 700 nm": 24, "700 to 1350 nm": 6.5}, "mean_interband_ε2_from_800_to_2500_nm": 33}, "ground_state": {"method": "r²SCAN", "program": "dft", "energy_above_hull_meV_per_atom": 7, "magnetic_order": "none"}, "notes_on_the_results": {"notes": ["The free electrons' plasma energy is 3.53 eV (4.0 perpendicular to the ab plane, 3.7 along b and 2.7 along a). The plasmon is given for light polarised in the direction in which the crystal conducts best. That polarisation's ε₁ first rises through zero at 3.51 eV, but with an ε₂ of 5.7 that is too damped to count as a plasmon. The lowest zero that is sharp, or has little loss, is the plasmon at 9.79 eV.", "For light polarised in the direction in which the crystal conducts best, the ε₂ of the transitions between bands is already over 1 at 0.3 eV, the lowest energy that is looked at, so no onset is given. A clear window, in which it stays under 1 just above the plasmon, is looked for only where the plasmon lies under 5 eV.", "At 633 nm, by axis, ε is −9.7 + 15i along b, −3.9 + 12i perpendicular to the ab plane and 0.14 + 15i along a. Depending on the polarisation, the reflectance runs from 49 to 65%, a contrast of 16 points.", "The absorption of a small sphere of it in water has no strong, clear peak between 0.5 and 5 eV, but rises to 61 μm² per μm³ by 5 eV. The sphere's plasmon needs ε₁ near −3.5 and a small ε₂.", "From 4.66 eV to 6.02 eV, ε₁ is negative for one polarisation and positive for another, and that is the widest of several such stretches. But to count as hyperbolic it has to be larger in size than ε₂ in both, and no such range is 0.05 eV wide. Within that stretch it comes nearest at 5.74 eV, where ε is −0.90 + 6.6i nearly perpendicular to the bc plane and 0.74 + 5.6i along b."]}, "run_times": {"this_property": ["r²SCAN single point with independent-particle optics (7 atoms, 400 k-points, 200-point k-mesh for the optics, 131 bands, k·p interpolation between the k-points): 2.9 min on 4 vCPUs (AMD EPYC)."]}}